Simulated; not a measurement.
{"property": "hyperfine couplings of a paramagnetic defect, as ESR and ENDOR would see them", "host": "β-Ga₂O₃", "formula": "Ga2O3", "defect": "C on a site of O next to C on a site of O", "symbol": "C_O–C_O", "charge": -1, "spin_S": "1/2", "lies_on": "site 3 of O's 3 kinds (3 Ga at a mean 1.87 Å in the crystal) and site 3 of O's 3 kinds (3 Ga at a mean 1.87 Å in the crystal)", "method": "Every coupling is calculated by DFT, and not measured, in the plane-wave PAW program VASP 6.6.1 (a patched build), with the tensors as in Szász, Hornos, Marsman and Gali (Phys. Rev. B 88, 075202). Each is under its method's name: the screened hybrid HSE06; DD-PBE0, an unscreened hybrid with a share of 1/ε∞ = 0.265 of exact exchange (with ε∞ from r²SCAN in our DFT code); the meta-GGA r²SCAN; or the GGA PBEsol. With less exact exchange a trapped carrier tends to spread further. The cell has 170 sites, on r²SCAN's lattice from our DFT code, with the Γ point alone, a cutoff of 405 eV and the PAW files C, Ga_d_GW and O. The starting structure and the spin came from an earlier search over sites, shapes and spins, in r²SCAN and HSE06 in our DFT code. HSE06 relaxed it at that spin, aiming at forces under 0.05 eV/Å. Each method was then made self-consistent at that one structure and spin, from HSE06's orbitals. The contact term includes VASP's perturbative term for the core's polarisation at C and O, which VASP finds with a GGA's potential in every method. It leaves out the frozen core's polarisation at Ga. The calculation is scalar-relativistic, with no spin–orbit coupling, and so has no g shift and no orbital term. It has no vibrations either. Nuclear spins, moments and abundances are from EasySpin's table, after Stone (IAEA INDC(NDS)-0658 and 0650).", "lab_check": "For nuclei other than transition-metal guests' own, the method passed its check against 73 measured couplings of 45 centres: HSE06's median error in a coupling's size was 7%, with 65 within 30%. DD-PBE0's was 7%, r²SCAN's 10% and PBEsol's 19%. HSE06's median error in 16 measured quadrupole couplings' sizes was 8%, and 58 of 71 centres had the point group of their source's model. Signs weren't checked, and many of the measured values were read from abstracts or from others' tables. Another 8 measured centres have no finished calculation.", "known_error": "In tests in HSE06 on a few centres, the largest coupling of the atom with the most spin changed by up to 7% in a cell twice as large (5 centres, in SiC, AlN, Si₃N₄ and HfO₂), by up to 3% with a higher cutoff and finer grids (9 centres), and by under 1% when relaxed further (10). In the first two of those tests, weaker couplings changed by up to 11% and 6%. All of those were at the Γ point. For five more centres in smaller cells of InGaZnO₄, In₂O₃ and ZnO, three of them at a mean-value point, the higher cutoff and finer grids changed none by over 4%. In narrower gaps the spin reaches further, and the errors are larger: for Se⁺ in Si, in PBEsol, 512 sites on a mesh changed the nearest Si's coupling by about 20%, and a weaker one by over a factor of two. Each PAW file was tested on a few small radicals or free ions, against all-electron X2C in PySCF in the same functional, with the coupling's operator by our own code. Each isotope below has VASP's error in a for the worst test with s-like spin, and for the worst with pure p or d spin, whose a comes from polarisation alone, where there was such a test. Those errors are percentages of the all-electron HSE06 value, and a positive one lies on the side away from zero. With p or d spin, much of r²SCAN's and PBEsol's difference from HSE06 in a is this error in the core's treatment, so b and the atoms' spins compare the functionals more fairly. The field gradients weren't tested in that way. Quadrupole couplings of B, Zn, Ga, Ge and In may be somewhat off. Searching 61 defects again, with three times the random moves, found a lower state at 7 of their 183 stable charges (4%).", "definitions": "Couplings are for H = S·A·I, with the state's whole spin S, and include the sign of the isotope's magnetic moment. The isotropic part a is the contact term. The axial part b is half of the dipolar principal value of largest size, so an axial tensor has a + 2b along its axis and a − b across it. At g = 2, 28.0 MHz splits a line by 1 mT. Vzz is the electric field gradient's principal value of largest size, and η is |Vxx − Vyy|/|Vzz|. In the methods other than HSE06, b and Vzz are from the principal values whose axes lie nearest to HSE06's. An atom's spin is the net spin, in electrons, of all the space that is nearer to it than to any other atom, so a vacancy's is shared among its neighbours. The parts by angular momentum are those within its PAW sphere, which misses much of a diffuse orbital and can take in some of a neighbour's. Places are in Å from the defect's middle. They and the axes are in the Cartesian frame of the primitive cell below. A small v is a vacancy.", "structure_in_HSE06": {"in_words": "One C lies 0.68 Å from a 3-fold site of O, with 1 C at 1.47 Å and 3 Ga at 1.99 Å. One C lies 0.68 Å from a 3-fold site of O, with 1 C at 1.47 Å and 3 Ga at 1.99 Å. Those two atoms are 1.47 Å apart.", "atoms_as_element_x_y_z_spin": ["C 0.23 0.00 -0.70 0.28", "C -0.23 0.00 0.70 0.28", "Ga -0.71 -1.49 -1.61 0.07", "Ga 0.71 1.49 1.62 0.07", "Ga -0.71 1.50 -1.61 0.07", "Ga 0.71 -1.50 1.61 0.07", "Ga -2.19 0.00 1.03 0.00", "Ga 2.19 0.00 -1.03 0.00"]}, "spin_on_all_atoms_by_element": {"HSE06": {"C": 0.57, "Ga": 0.28, "O": 0.15}, "DD-PBE0": {"C": 0.57, "Ga": 0.28, "O": 0.15}, "r²SCAN": {"C": 0.55, "Ga": 0.27, "O": 0.17}, "PBEsol": {"C": 0.53, "Ga": 0.27, "O": 0.2}}, "isotopes": {"¹³C": {"I": "1/2", "γ/2π_MHz/T": 10.708, "natural_abundance_percent": 1.07, "tests_on_radicals": {"with s-like spin": {"all_electron_a_in_HSE06_MHz": 288, "VASP's_error_percent": {"HSE06": 1, "r²SCAN": 9, "PBEsol": 5}}, "with pure p spin": {"all_electron_a_in_HSE06_MHz": 83.2, "VASP's_error_percent": {"HSE06": 5, "r²SCAN": 40, "PBEsol": 19}}, "VASP's_error_in_b_in_HSE06_percent": 3}}, "⁶⁹Ga": {"I": "3/2", "γ/2π_MHz/T": 10.248, "Q_barn": 0.171, "natural_abundance_percent": 60.108, "tests_on_radicals": {"with s-like spin": {"all_electron_a_in_HSE06_MHz": 1783, "VASP's_error_percent": {"HSE06": -1, "r²SCAN": -3, "PBEsol": 0}}, "with pure p spin": {"all_electron_a_in_HSE06_MHz": -310, "VASP's_error_percent": {"HSE06": 22, "r²SCAN": 31, "PBEsol": 5}}, "VASP's_error_in_b_in_HSE06_percent": -2}}, "¹⁷O": {"I": "5/2", "γ/2π_MHz/T": -5.774, "Q_barn": -0.0256, "natural_abundance_percent": 0.038, "tests_on_radicals": {"with s-like spin": {"all_electron_a_in_HSE06_MHz": -275, "VASP's_error_percent": {"HSE06": 3, "r²SCAN": 15, "PBEsol": 6}}, "with pure p spin": {"all_electron_a_in_HSE06_MHz": -58.8, "VASP's_error_percent": {"HSE06": 5, "r²SCAN": 69, "PBEsol": 19}}, "VASP's_error_in_b_in_HSE06_percent": 2}}}, "about_the_shells": "No symmetry was imposed on the runs. The approximate point group has those of the crystal's operations that keep the nearby atoms within 0.07 Å (0.2 Å in a flexible network, if its bonds match), and the main spins and their couplings within 15%, in HSE06 or on a mesh if one was run. Spins and tensors are averaged over it, since the supercell and its k-point often have less symmetry than the defect. Where they split like nuclei by more than that, the group found is too low. A shell is the nuclei of one element that lie about as far from the defect's middle and whose principal values match within about 5% of the largest, by symmetry or by chance. Its values are their mean, and its place, neighbours and axis are those of one of them. Only the defect's own atoms, those with the most spin and the most strongly coupled are given, and none that lies nearly as close to the defect's image in the next cell. The values are for one frozen structure, whose spin can be gathered on fewer atoms than ESR finds. A real centre that hops or tunnels between like distortions shows their average, and one on another of the host's sites may differ.", "approximate_point_group": "C2h", "shells": [{"nucleus": "¹³C", "count": 2, "role": "the defect's own and the one with the most spin in HSE06", "place_Å": "0.23 0.00 -0.70", "neighbours": "1 C at 1.47 Å and 3 Ga at 1.99 Å", "spin_on_each_atom": {"HSE06": 0.283, "DD-PBE0": 0.285, "r²SCAN": 0.277, "PBEsol": 0.263}, "spin_in_its_sphere_in_HSE06": {"s": 0.007, "p": 0.147}, "isotropic_a_MHz": {"HSE06": 13.2, "DD-PBE0": 13.4, "r²SCAN": 34.0, "PBEsol": 11.7}, "core's_part_of_a_in_HSE06_MHz": -31.1, "axial_b_MHz": {"HSE06": 28.0, "DD-PBE0": 28.0, "r²SCAN": 28.1, "PBEsol": 25.2}, "principal_values_in_HSE06_MHz": [69.2, -15.0, -14.4], "axis_of_b_in_HSE06": "0.00 1.00 0.00"}, {"nucleus": "⁶⁹Ga", "count": 4, "place_Å": "-0.71 1.50 -1.61", "from_the_nearest_atom_with_the_most_spin_Å": 1.99, "neighbours": "3 O at 1.85 to 1.87 Å and 1 C at 1.99 Å", "spin_on_each_atom": {"HSE06": 0.067, "DD-PBE0": 0.067, "r²SCAN": 0.066, "PBEsol": 0.065}, "spin_in_its_sphere_in_HSE06": {"s": 0.029, "p": 0.042, "d": 0.008}, "isotropic_a_MHz": {"HSE06": 532, "DD-PBE0": 533, "r²SCAN": 533, "PBEsol": 520}, "axial_b_MHz": {"HSE06": 29.2, "DD-PBE0": 29.3, "r²SCAN": 28.6, "PBEsol": 27.3}, "principal_values_in_HSE06_MHz": [591, 504, 503], "axis_of_b_in_HSE06": "-0.62 0.69 -0.37", "quadrupole_coupling_eQVzz/h_MHz": {"HSE06": -21.9, "DD-PBE0": -22.1, "r²SCAN": -21.1, "PBEsol": -20.2}, "η_in_HSE06": 0.56}, {"nucleus": "⁶⁹Ga", "count": 2, "place_Å": "-2.19 0.00 1.03", "from_the_nearest_atom_with_the_most_spin_Å": 1.99, "neighbours": "5 O at 1.96 to 2.25 Å and 1 C at 1.99 Å", "spin_on_each_atom": {"HSE06": 0.001, "DD-PBE0": 0.001, "r²SCAN": 0.0, "PBEsol": 0.002}, "spin_in_its_sphere_in_HSE06": {"s": -0.005, "p": -0.002, "d": 0.003}, "isotropic_a_MHz": {"HSE06": -87.7, "DD-PBE0": -88.8, "r²SCAN": -91.7, "PBEsol": -79.5}, "axial_b_MHz": {"HSE06": 1.6, "DD-PBE0": 1.61, "r²SCAN": 1.66, "PBEsol": 1.4}, "principal_values_in_HSE06_MHz": [-89.5, -89.1, -84.5], "axis_of_b_in_HSE06": "0.00 1.00 0.00", "quadrupole_coupling_eQVzz/h_MHz": {"HSE06": -49.5, "DD-PBE0": -49.9, "r²SCAN": -48.2, "PBEsol": -46.1}, "η_in_HSE06": 0.43}, {"nucleus": "¹⁷O", "count": 4, "place_Å": "0.30 3.05 -1.38", "from_the_nearest_atom_with_the_most_spin_Å": 3.13, "neighbours": "3 Ga at 1.83 to 1.95 Å", "spin_on_each_atom": {"HSE06": 0.019, "DD-PBE0": 0.019, "r²SCAN": 0.02, "PBEsol": 0.022}, "spin_in_its_sphere_in_HSE06": {"s": 0.002, "p": 0.015}, "isotropic_a_MHz": {"HSE06": -12.8, "DD-PBE0": -12.8, "r²SCAN": -13.9, "PBEsol": -12.3}, "core's_part_of_a_in_HSE06_MHz": 2.34, "axial_b_MHz": {"HSE06": -3.18, "DD-PBE0": -3.18, "r²SCAN": -3.41, "PBEsol": -3.41}, "principal_values_in_HSE06_MHz": [-19.1, -9.63, -9.53], "axis_of_b_in_HSE06": "0.18 0.98 -0.03", "quadrupole_coupling_eQVzz/h_MHz": {"HSE06": 6.69, "DD-PBE0": 6.67, "r²SCAN": 6.55, "PBEsol": 6.62}, "η_in_HSE06": 0.09}, {"nucleus": "¹⁷O", "count": 4, "place_Å": "-1.13 1.51 -3.41", "from_the_nearest_atom_with_the_most_spin_Å": 3.39, "neighbours": "3 Ga at 1.85 to 1.94 Å", "spin_on_each_atom": {"HSE06": 0.007, "DD-PBE0": 0.007, "r²SCAN": 0.008, "PBEsol": 0.009}, "spin_in_its_sphere_in_HSE06": {"p": 0.005}, "isotropic_a_MHz": {"HSE06": -2.13, "DD-PBE0": -2.12, "r²SCAN": -2.74, "PBEsol": -2.34}, "core's_part_of_a_in_HSE06_MHz": 0.95, "axial_b_MHz": {"HSE06": -1.41, "DD-PBE0": -1.39, "r²SCAN": -1.58, "PBEsol": -1.7}, "principal_values_in_HSE06_MHz": [-4.94, -0.76, -0.7], "axis_of_b_in_HSE06": "0.67 -0.37 0.64", "quadrupole_coupling_eQVzz/h_MHz": {"HSE06": 5.31, "DD-PBE0": 5.3, "r²SCAN": 5.14, "PBEsol": 5.21}, "η_in_HSE06": 0.4}, {"nucleus": "¹⁷O", "count": 4, "place_Å": "-2.14 1.70 -0.43", "from_the_nearest_atom_with_the_most_spin_Å": 2.8, "neighbours": "4 Ga at 1.86 to 2.25 Å", "spin_on_each_atom": {"HSE06": 0.006, "DD-PBE0": 0.006, "r²SCAN": 0.007, "PBEsol": 0.008}, "spin_in_its_sphere_in_HSE06": {"p": 0.005}, "isotropic_a_MHz": {"HSE06": 1.68, "DD-PBE0": 1.73, "r²SCAN": 1.08, "PBEsol": 0.98}, "core's_part_of_a_in_HSE06_MHz": 0.86, "axial_b_MHz": {"HSE06": -1.33, "DD-PBE0": -1.32, "r²SCAN": -1.41, "PBEsol": -1.46}, "principal_values_in_HSE06_MHz": [3.18, 2.82, -0.97], "axis_of_b_in_HSE06": "-0.57 0.19 0.80", "quadrupole_coupling_eQVzz/h_MHz": {"HSE06": 3.23, "DD-PBE0": 3.23, "r²SCAN": 3.15, "PBEsol": 3.15}, "η_in_HSE06": 0.45}, {"nucleus": "¹⁷O", "count": 4, "place_Å": "2.57 1.54 -2.20", "from_the_nearest_atom_with_the_most_spin_Å": 3.18, "neighbours": "3 Ga at 1.83 to 1.96 Å", "spin_on_each_atom": {"HSE06": 0.005, "DD-PBE0": 0.005, "r²SCAN": 0.006, "PBEsol": 0.007}, "spin_in_its_sphere_in_HSE06": {"p": 0.004}, "isotropic_a_MHz": {"HSE06": -0.68, "DD-PBE0": -0.68, "r²SCAN": -0.82, "PBEsol": -0.45}, "core's_part_of_a_in_HSE06_MHz": 0.63, "axial_b_MHz": {"HSE06": -0.95, "DD-PBE0": -0.94, "r²SCAN": -1.09, "PBEsol": -1.17}, "principal_values_in_HSE06_MHz": [-2.57, 0.35, 0.19], "axis_of_b_in_HSE06": "0.89 0.41 -0.20", "quadrupole_coupling_eQVzz/h_MHz": {"HSE06": 5.03, "DD-PBE0": 5.02, "r²SCAN": 4.87, "PBEsol": 4.94}, "η_in_HSE06": 0.45}], "agreement_between_methods": {"about": "Each is against HSE06. The overlap is 1 − Σ|s − s′|/Σ(|s| + |s′|) over all atoms, and is 1 where their spins are the same. The counts and the mean are over the shells above that have a principal value of 5 MHz or more in HSE06, and the mean is of the changes' sizes, in the principal value whose axis lies nearest to that of HSE06's largest. DD-PBE0 has nearly HSE06's share of exact exchange in this host, so their agreement is little test.", "DD-PBE0": {"overlap_of_the_atoms'_spins": 1.0, "shells_with_the_same_sign_of_a": "4 of 4", "same_strongest_shell": true, "mean_change_in_the_largest_principal_value_percent": 1}, "r²SCAN": {"overlap_of_the_atoms'_spins": 0.98, "shells_with_the_same_sign_of_a": "4 of 4", "same_strongest_shell": true, "mean_change_in_the_largest_principal_value_percent": 11}, "PBEsol": {"overlap_of_the_atoms'_spins": 0.95, "shells_with_the_same_sign_of_a": "4 of 4", "same_strongest_shell": true, "mean_change_in_the_largest_principal_value_percent": 5}}, "host_crystal": {"space_group": "C2/m", "primitive_cell_Å": ["0.0000 3.0398 0.0000", "-1.3888 0.0000 5.6410", "6.1283 -1.5199 0.0022"], "supercell_matrix": [[-2, -2, -1], [-4, 1, 0], [1, -1, -2]], "nearest_image_Å": 12.6}, "run_times": ["a rough start in PBEsol or PBEsol+U, an HSE06 relaxation, and the couplings in HSE06 and then in the three other methods, in VASP (170 atoms): 7,359 s on 32 vCPUs (Intel Xeon)."]}